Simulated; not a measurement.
{"material": "amorphous Al₄₀Si₃₀Mg₂₃P₇ oxide", "nominal_atomic_percent": {"Al": 15.36, "Mg": 8.83, "O": 61.61, "P": 2.69, "Si": 11.52}, "how_its_cells_were_made": "The learned potential PET-MAD-S 1.6 cooled 6 melts of about 100 atoms (starting temperature 3500 to 4000 K) at 76 to 89 K/ps, with its pressure corrected to DFT's, to 45% of their starting temperature, and then to 300 K in a few ps. VASP, in r²SCAN+rVV10 without spin, then relaxed each glass's atoms and volume at 0 K. Springs kept the hot anions from pairing. So fast a quench leaves more disorder than a real glass has, and the composition may really crystallise or unmix.", "cell": "Number 5 of 6. One cell's values scatter about the glass's.", "atoms_in_the_cell": {"Al": 16, "Mg": 9, "O": 62, "P": 2, "Si": 12}, "structure": {"method": "A learned potential's quench, last relaxed in r²SCAN+rVV10 by our DFT code.", "cubic_cell_side_angstrom": 10.616, "positions_angstrom": {"Al": [[8.95, 3.12, 4.73], [9.83, 0.76, 0.2], [0.14, 5.43, 0.3], [0.59, 9.05, 1.52], [0.38, 8.14, 4.21], [3.26, 3.28, 6.58], [6.23, 3.77, 10.29], [4.37, 8.5, 5.85], [10.59, 1.84, 8.0], [4.53, 2.94, 3.89], [3.34, 9.22, 3.05], [2.67, 6.3, 5.21], [6.41, 8.13, 3.9], [0.31, 5.36, 6.04], [1.99, 8.06, 7.88], [5.25, 7.84, 1.07]], "Mg": [[6.95, 5.26, 2.76], [6.69, 10.03, 6.68], [7.29, 5.82, 6.06], [5.58, 0.41, 10.34], [2.09, 0.18, 9.99], [4.12, 6.17, 8.25], [10.11, 9.83, 8.2], [2.65, 0.69, 5.04], [1.6, 3.82, 4.0]], "O": [[7.69, 7.83, 9.06], [9.07, 1.41, 4.97], [5.98, 6.54, 7.49], [6.04, 8.82, 5.41], [9.56, 8.62, 1.45], [0.21, 0.62, 6.78], [10.51, 9.71, 4.73], [3.22, 1.37, 6.95], [7.84, 8.89, 3.18], [0.87, 5.63, 7.81], [3.66, 3.09, 2.36], [6.9, 5.04, 9.33], [1.26, 4.35, 10.1], [7.82, 6.84, 1.72], [2.51, 1.77, 0.71], [6.41, 9.26, 0.33], [3.92, 0.45, 9.37], [0.2, 8.03, 7.98], [4.24, 6.94, 4.59], [4.95, 1.3, 1.27], [5.09, 8.73, 2.75], [7.1, 3.92, 1.16], [1.38, 9.03, 10.56], [2.7, 0.34, 2.89], [0.98, 6.9, 5.29], [6.96, 10.47, 8.77], [9.3, 6.07, 6.86], [1.56, 8.57, 2.91], [0.92, 2.4, 2.93], [4.45, 3.44, 0.01], [2.21, 9.78, 8.03], [9.77, 4.45, 1.28], [3.5, 8.27, 0.99], [8.88, 1.95, 0.93], [3.18, 7.35, 6.75], [7.57, 3.72, 5.8], [1.07, 3.11, 7.71], [4.69, 9.7, 7.22], [10.39, 4.07, 5.04], [8.68, 9.95, 6.71], [9.02, 9.97, 10.0], [2.66, 7.16, 9.26], [9.71, 7.21, 3.44], [9.75, 6.19, 9.68], [2.18, 4.73, 5.86], [6.64, 1.5, 6.96], [3.06, 2.63, 4.83], [1.24, 6.68, 0.9], [5.34, 7.01, 10.0], [5.22, 4.54, 3.81], [8.88, 1.97, 8.33], [6.97, 6.51, 4.29], [5.09, 6.26, 2.0], [5.81, 1.99, 4.57], [6.52, 2.17, 9.58], [0.35, 0.91, 9.45], [5.02, 3.59, 6.51], [3.21, 4.37, 8.18], [3.27, 9.45, 4.84], [2.72, 5.48, 3.47], [0.5, 0.27, 1.41], [8.32, 3.55, 3.19]], "P": [[3.97, 2.42, 1.04], [8.68, 7.84, 2.46]], "Si": [[4.32, 5.81, 3.34], [7.57, 9.26, 9.82], [2.28, 7.64, 0.14], [1.65, 4.34, 8.59], [6.26, 2.75, 5.92], [6.56, 6.58, 9.02], [3.59, 0.08, 7.84], [1.63, 1.28, 2.12], [10.1, 6.55, 8.2], [8.61, 3.4, 1.6], [7.37, 1.48, 8.41], [9.69, 0.11, 5.67]]}}, "density": {"method": "The volume that VASP's r²SCAN+rVV10 gave after the learned potential's quench.", "known_error": "It was 4% from the measured density (root mean square) in 45 oxide glasses and dense films.", "g_per_cm3": 2.83}, "thermal_conductivity": {"method": "Calculated by the harmonic theory of Allen and Feldman, in r²SCAN+rVV10 without spin, by our plane-wave PAW DFT code. That relaxed the cell's atoms again at its volume, to 0.003 eV/Å, and found its force constants by perturbation theory, at 500 eV and Γ. They were interpolated to 4×4×4 wavevectors, with the long-ranged forces of the Born charges. A mode's diffusivity sums its couplings to the others by the heat flux, and we gave that sum's delta function a Gaussian's standard deviation of 1.4 meV, which is four spacings of the lower half of the modes. The modes have Bose–Einstein statistics, and the structure is frozen at every temperature. Anharmonicity, the long free paths of sound waves, any electrons' heat and a film's interfaces are left out.", "known_error": "It usually reads low, and it failed its check on films. For about 55 bulk oxide glasses at room temperature, it gave a median 0.8 of the measured value, and 0.65 to 1.1 for eight in ten. About a quarter of those were measured as diffusivities, which we multiplied by our own heat capacities. For 19 oxide and nitride films the median was 0.8 too, but that range was 0.5 to 1.6, and it predicted the changes between one laboratory's films no better than assuming none. In–Zn and In–Ga–Zn oxides read 0.45 to 0.75, and no oxide of Hf or Zr could be checked. Other temperatures are nearly unchecked, and the cold values can be much lower still, as Si₃N₄'s was at 100 K.", "at_300_k_w_per_m_k": 1.06, "along_x_y_and_z_at_300_k_w_per_m_k": [1.06, 1.06, 1.07], "by_temperature_w_per_m_k": {"100 K": 0.471, "150 K": 0.697, "200 K": 0.861, "250 K": 0.979, "300 K": 1.06, "400 K": 1.18, "500 K": 1.24, "600 K": 1.28}}, "dielectric_response": {"method": "Perturbation theory in r²SCAN+rVV10 by our DFT code, on a shifted 2×2×2 mesh, with the ions' part from the harmonic modes at Γ. One soft mode can dominate that part in a cell.", "known_error": "These weren't themselves checked against measurements. In 356 oxide cells both constants were a median 2% above those of a method in VASP, whose static constant erred by about 25% against measured oxides. That one was 1.6 to 1.8 times too high for five of nine films with much La or Zr, and only 0.4 to 0.6 of the four highest measured constants, those of Nb₂O₅, SrTa₂O₆, LaLuO₃ and a bismuth borate.", "electronic_dielectric_constant": 2.58, "static_dielectric_constant": 7.31, "mean_born_charges_e": {"Al": 2.76, "Mg": 2.05, "O": -1.71, "P": 3.38, "Si": 3.04}}, "run_times": ["r²SCAN+rVV10 relaxation, perturbation theory with a field and Allen–Feldman sums in our DFT code (101 atoms): 420 s on 16 vCPUs (AMD EPYC)."]}